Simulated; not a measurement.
{"subject": "Segregation of Mo in place of Al to the Σ3 (112)[1-10] symmetric tilt boundary of NiAl (CsCl type)", "series": ["Guests in place of Al at the Σ3 (112)[1-10] symmetric tilt boundary of NiAl (CsCl type), in which the guest changes", "Mo in place of Al at the grain boundaries of NiAl (CsCl type), in which the boundary changes"], "method": "Plane-wave PAW r²SCAN, at a cutoff of 480 eV, with no spin–orbit coupling, zero-point energy or entropy. The periodic cell has 176 sites and one guest for every 0.80 nm² of the boundary, 9.5 Å from its images. Its size is fixed, and its second boundary, whose atoms are held, is 13.0 Å away. The learned potential PET-MAD proposed forms at the boundary from 33 starts. r²SCAN relaxed 4 of those forms, mostly the likeliest to be lowest. The perfect crystal, in a cell of 128 sites, was searched likewise. Throughout, the perfect crystal included, the guest replaces one Al atom. It may prefer another sort of site, which isn't compared here. A guest beside a vacancy wasn't tried, and a large one may lie lower there. Relaxations ran to 0.015 eV/Å, looser than the program's default, on 5 k-points with a Gaussian smearing of 0.25 eV. Each energy is a single point on 29 k-points, at a smearing of 0.15 eV, with a search for lower electronic states, extrapolated to no smearing. In those the program solves a few k-points and interpolates to the rest, which isn't its default, and the search's trials take a coarser mesh. The other cells' meshes are about as dense. The other methods are such single points on r²SCAN's lowest structures, scaled to their own volume of NiAl: PBEsol (360 eV, lengths × 0.9993) and RPBE (360 eV, lengths × 1.0186). Neighbours are an element's atoms up to 1.25 times as far as its nearest. A Bader charge is left out where the program warned that the basins are ill-defined. A segregation energy is a form's energy less that of the guest's lowest form in the perfect crystal, so a negative one means that the boundary binds it. Whether the guest would dissolve or precipitate isn't tested.", "known_errors": "In our tests on 6 cases in conducting compounds, twice the area moved the lowest segregation energy by 0.03 eV on average (3% of the mean size, and at most 0.05 eV), and the change in the work of separation by 0.02 eV on average (2% of the mean size, and at most 0.03 eV). Harder searches on other potentials found a form over 0.05 eV lower, in the bulk or at the boundary, in 1 of 20 random cases, and on the faces in 1 of 20. The wider cells were of NiAl, RuAl and TiN, the searches were in those, ZrN and TaN, and neither had a silicide or an antisite.", "lab_check": "Too few measurements could be compared to pass or fail our segregation energies in conducting compounds. Against the only one, a loosely measured free energy in NiAl, r²SCAN bound the guest too strongly, by 438% of the measured size.", "clean_boundary": {"method": "r²SCAN", "crystal": "CsCl type", "sigma": 3, "disorientation_deg": 60.0, "energy_J_m2": 0.427, "excess_volume_A": 0.12, "work_of_separation_J_m2": 3.9, "roomiest_hole_radius_A": 1.81, "roomiest_hole_radius_in_the_bulk_A": 1.6, "repeat_in_coincidence_cells": 1, "found_by": "A search of 1,011 trials on interatomic potentials, ranked by the learned PET-MAD, varied the grains' slide, the boundary's number of atoms and its repeat, at the crystal's composition. r²SCAN relaxed the lowest candidates, and this is the lowest of those that ended soundly, or the simplest that ties with it."}, "in_the_perfect_crystal": [{"form": "in place of Al", "r²SCAN": {"site_without_the_guest": {"neighbours": "8 Ni at a mean 2.48 Å and 6 Al at a mean 2.86 Å", "Voronoi_volume_A3": 11.7}, "guest_to_neighbours_A": {"Ni": [2.49, 2.5, 2.5, 2.5, 2.5, 2.5, 2.5, 2.5], "Al": [2.88, 2.88, 2.88, 2.88, 2.88, 2.88]}, "guest_Voronoi_volume_A3": 12.0, "largest_move_of_the_host_A": 0.02, "guest_Bader_charge_e": 0.45, "guest_Hirshfeld_moment_muB": 0.33}, "PBEsol": {"guest_Hirshfeld_moment_muB": 0.0}, "RPBE": {"guest_Hirshfeld_moment_muB": 0.0}}], "at_the_boundary": [{"form": "in place of Al, 1.3 Å from the plane", "such_places_per_nm2": 9.96, "r²SCAN": {"site_without_the_guest": {"neighbours": "7 Ni at a mean 2.48 Å and 6 Al at a mean 2.82 Å", "Voronoi_volume_A3": 12.1}, "guest_to_neighbours_A": {"Ni": [2.48, 2.52, 2.52, 2.52, 2.52, 2.55, 2.55], "Al": [2.54, 2.87, 2.87, 2.89, 2.89, 2.95]}, "guest_Voronoi_volume_A3": 12.5, "largest_move_of_the_host_A": 0.09, "guest_Bader_charge_e": 0.03, "guest_Hirshfeld_moment_muB": 0.0, "segregation_energy_eV": -0.27}, "PBEsol": {"guest_Hirshfeld_moment_muB": 0.0}, "RPBE": {"guest_Hirshfeld_moment_muB": 0.0}}, {"form": "in place of Al, on the plane (the roomiest site)", "such_places_per_nm2": 4.98, "r²SCAN": {"site_without_the_guest": {"neighbours": "8 Ni at a mean 2.51 Å and 6 Al at a mean 2.91 Å", "Voronoi_volume_A3": 12.3}, "guest_to_neighbours_A": {"Ni": [2.46, 2.53, 2.53, 2.54, 2.55, 2.55, 2.55, 2.55], "Al": [2.85, 2.85, 2.85, 2.86, 2.98, 2.98]}, "guest_Voronoi_volume_A3": 12.5, "largest_move_of_the_host_A": 0.1, "guest_Bader_charge_e": 0.43, "guest_Hirshfeld_moment_muB": 0.0, "segregation_energy_eV": -0.15}}, {"form": "in place of Al, 2.4 Å from the plane (the tightest site)", "such_places_per_nm2": 9.96, "r²SCAN": {"site_without_the_guest": {"neighbours": "8 Ni at a mean 2.48 Å and 6 Al at a mean 2.86 Å", "Voronoi_volume_A3": 11.7}, "guest_to_neighbours_A": {"Ni": [2.45, 2.45, 2.49, 2.51, 2.51, 2.52, 2.52, 2.52], "Al": [2.83, 2.83, 2.88, 2.9, 2.9, 2.9]}, "guest_Voronoi_volume_A3": 12.0, "largest_move_of_the_host_A": 0.06, "guest_Hirshfeld_moment_muB": 0.0, "segregation_energy_eV": -0.09}}, {"form": "in place of Al, 3.6 Å from the plane", "such_places_per_nm2": 9.96, "r²SCAN": {"site_without_the_guest": {"neighbours": "8 Ni at a mean 2.48 Å and 6 Al at a mean 2.86 Å", "Voronoi_volume_A3": 11.7}, "guest_to_neighbours_A": {"Ni": [2.45, 2.48, 2.49, 2.49, 2.49, 2.51, 2.51, 2.51], "Al": [2.83, 2.87, 2.88, 2.88, 2.88, 2.89]}, "guest_Voronoi_volume_A3": 11.9, "largest_move_of_the_host_A": 0.04, "guest_Hirshfeld_moment_muB": 0.0, "segregation_energy_eV": -0.04}}], "lowest_form": {"segregation_energy_eV": {"r²SCAN": -0.27, "PBEsol": -0.23, "RPBE": -0.22}, "agreement": "The methods agree on the sign. In r²SCAN, PBEsol and RPBE the boundary binds the guest. They span 0.05 eV, or 19% of the largest."}, "cohesion": {"method": "The cell is parted at a weak cut, though not the weakest, by 13 Å of vacuum, with a dipole correction, and relaxed. The change in the work of separation is the guest's energy on the faces less that in its lowest form at the boundary (Rice and Wang's measure), so a positive one strengthens it and a negative one embrittles it. This is ideal brittle parting, with no plasticity, and it matters only as far as the guest gathers there. r²SCAN relaxed 2 of the potential's forms on the faces.", "lab_check": "Too few measurements could be compared to pass or fail our changes to cohesion in conducting compounds. r²SCAN had the right sign for 0 of 2 guests that mechanical tests find to strengthen NiAl's boundaries, or for 2 of 2 with the guest left where the cut finds it. No other compound was checked.", "with_the_guest_in_its_lowest_form_on_or_just_under_either_face": {"form": "in place of Al, 0.9 Å beneath the outermost plane of a face that ends in Al and Ni, though open to the vacuum", "r²SCAN": {"site_without_the_guest": {"neighbours": "7 Ni at a mean 2.48 Å and 5 Al at a mean 2.88 Å"}, "guest_to_neighbours_A": {"Ni": [2.38, 2.38, 2.47, 2.51, 2.6, 2.62, 2.62], "Al": [2.74, 2.74, 2.97, 2.97, 3.05]}, "largest_move_of_the_host_A": 0.08, "guest_Bader_charge_e": 0.43, "guest_Hirshfeld_moment_muB": 0.0, "change_in_work_function_eV": 0.1, "segregation_energy_eV": -0.55}, "PBEsol": {"guest_Hirshfeld_moment_muB": 0.0}, "RPBE": {"guest_Hirshfeld_moment_muB": 0.0}, "change_in_work_of_separation_eV_per_guest": {"r²SCAN": -0.28, "PBEsol": -0.22, "RPBE": -0.18}, "at_this_coverage": {"r²SCAN": {"J_m2": -0.06, "percent_of_the_clean_work": -1.4}}, "agreement": "The methods agree on the sign. In r²SCAN, PBEsol and RPBE it lowers the work of this parting, which may not be the easiest. They span 0.10 eV, or 36% of the largest."}, "with_the_guest_left_where_that_cut_finds_it": "the same form"}, "structure": {"about": "The lowest form at the boundary, relaxed in r²SCAN, in Å, from the guest outwards. The boundary is normal to z.", "cell": [[8.1, 4.96, 0.0], [-8.1, 4.96, 0.0], [0.0, 0.0, 25.951]], "atoms": "Mo 0.00 0.00 0.00; Ni 0.00 -2.47 -0.15; Ni 0.00 2.51 -0.14; Ni -2.03 0.89 -1.21; Ni 2.03 0.89 -1.21; Ni 0.00 -0.79 -2.39; Al 0.00 0.11 2.53; Ni -2.10 -0.82 1.19; Ni 2.10 -0.82 1.19; Al -2.03 -1.61 -1.23; Al 2.03 -1.61 -1.22; Al -2.03 1.69 1.16; Al 2.03 1.69 1.16; Al 0.00 1.69 -2.42; Ni 0.00 -2.32 2.37; Ni 0.00 2.58 2.37; Al -2.02 -3.26 1.15; Al 2.02 -3.27 1.15; Al -4.06 0.04 -0.16; Al 4.06 0.04 -0.16; Al 0.00 -3.27 -2.43; Al -2.03 3.35 -1.24; Al 2.03 3.35 -1.24; Al -2.02 0.04 -3.58; Al 2.02 0.04 -3.58; Ni 2.06 0.94 3.55; Ni -2.06 0.94 3.55; Al -2.03 -1.57 3.56; Al 2.03 -1.57 3.56; Ni -4.06 -2.41 -0.11; Ni 4.06 -2.41 -0.11; Al 4.07 0.09 2.47; Al -4.07 0.09 2.47; Ni -2.04 -2.44 -3.58; Ni 2.04 -2.44 -3.58; Ni 4.06 -0.80 -2.44; Ni -4.06 -0.80 -2.44; Ni 0.00 0.87 -4.74; Ni 0.00 4.15 -2.45; Ni 0.00 -0.76 4.76; Ni -2.02 2.52 -3.60; Ni 2.02 2.52 -3.60; Al 0.00 -4.96 -0.16; Al -4.05 1.70 -2.41; Al 4.05 1.70 -2.41; Al 0.00 -1.61 -4.75; Al 0.00 1.75 4.72; Ni -4.05 -2.36 2.41; Ni 4.05 -2.36 2.41; Al -2.02 3.39 3.54; Al 2.02 3.39 3.54; Al 0.00 -4.87 2.46; Al 0.00 -3.22 4.71; Al 0.00 3.35 -4.77; Ni 6.07 -0.78 1.15; Ni -6.08 -0.78 1.15; Al 2.03 0.08 5.90; Al -2.03 0.08 5.90; Ni -6.08 0.87 -1.22; Ni 6.08 0.87 -1.21; Ni 0.00 -4.10 -4.74; Ni 4.05 -0.75 4.74; Ni -4.05 -0.75 4.74; Ni -4.05 0.86 -4.74; Ni 4.05 0.86 -4.74; Ni -2.03 -0.76 -5.94; Ni 2.03 -0.76 -5.94; Ni 0.00 4.20 4.74; Al -4.05 -1.61 -4.77; Al 4.05 -1.61 -4.77; Al -4.06 1.75 4.73; Al 4.06 1.75 4.73; Al -2.02 1.71 -5.92; Al 2.02 1.71 -5.92; Ni -2.02 -2.40 5.90; Ni 2.02 -2.40 5.90; Ni -2.03 2.57 5.90; Ni 2.03 2.57 5.90; Al -2.03 -3.25 -5.92; Al 2.03 -3.25 -5.92; Al -6.07 0.04 -3.59; Al 6.07 0.04 -3.59; Ni 6.08 0.92 3.51; Ni -6.08 0.92 3.51; Al 0.00 0.06 -7.10; Ni 0.00 0.89 7.05; Al 0.00 -1.58 7.08; Ni 0.00 -2.42 -7.08; Ni 0.00 2.54 -7.10; Al 0.00 3.38 7.07; Ni 0.00 -4.06 7.05; Ni -4.05 0.90 7.04; Al -4.05 0.06 -7.10; Ni 4.06 0.90 7.04; Al 4.05 0.06 -7.10; Al -4.05 -1.58 7.07; Al 4.05 -1.58 7.07; Al -6.08 0.08 5.88; Al 6.08 0.08 5.88; Ni -4.05 -2.42 -7.10; Ni 4.05 -2.42 -7.10; Ni -2.03 -0.74 8.25; Ni 2.03 -0.74 8.25; Ni -6.07 -0.76 -5.95; Ni 6.07 -0.76 -5.95; Ni -2.02 0.90 -8.25; Ni 2.03 0.90 -8.25; Al 0.00 -4.90 -7.10; Al -2.03 1.74 8.22; Al 2.03 1.74 8.22; Al -2.02 -1.60 -8.26; Al 2.02 -1.60 -8.26; Al 2.03 -3.23 8.23; Al -2.02 -3.23 8.23; Al -2.02 3.36 -8.27; Al 2.03 3.36 -8.27; Al 0.00 0.07 9.41; Ni 0.00 -0.78 -9.47; Al 0.00 1.71 -9.44; Ni 0.00 -2.40 9.40; Ni 0.00 2.56 9.39; Al 0.00 -3.25 -9.44; Al -4.05 0.07 9.41; Al 4.05 0.08 9.41; Ni 6.08 -0.74 8.24; Ni -6.08 -0.74 8.24; Ni -6.07 0.90 -8.24; Ni 6.07 0.90 -8.24; Ni 4.05 -0.78 -9.47; Ni -4.05 -0.78 -9.47; Ni 0.00 4.18 -9.47; Al -4.05 1.71 -9.44; Al 4.05 1.71 -9.44; Ni -4.05 -2.40 9.40; Ni 4.05 -2.40 9.40; Al 0.00 -4.89 9.41; Al -2.02 0.06 -10.52; Al 2.03 0.06 -10.52; Ni -2.02 0.91 10.55; Ni 2.03 0.91 10.55; Al 2.03 -1.59 10.57; Al -2.03 -1.59 10.57; Ni -2.02 -2.46 -10.56; Ni 2.03 -2.46 -10.56; Ni -2.02 2.50 -10.56; Ni 2.03 2.50 -10.56; Al -2.02 3.37 10.57; Al 2.02 3.37 10.57; Ni 0.00 -0.77 11.78; Ni 0.00 0.90 -11.82; Al 0.00 1.72 11.74; Al 0.00 -1.59 -11.82; Al -6.07 0.06 -10.52; Al 6.08 0.06 -10.52; Al 0.00 -3.24 11.75; Ni -6.08 0.91 10.55; Ni 6.08 0.91 10.55; Al 0.00 3.37 -11.82; Ni -4.05 -0.77 11.78; Ni 4.05 -0.77 11.78; Ni 0.00 4.19 11.78; Ni 0.00 -4.06 -11.82; Ni -4.05 0.90 -11.82; Ni 4.05 0.90 -11.82; Al 4.05 1.72 11.74; Al -4.05 1.72 11.75; Al -4.05 -1.59 -11.82; Al 4.05 -1.59 -11.82; Al -2.02 0.06 12.82; Al 2.03 0.06 12.82; Ni -2.02 -2.46 12.87; Ni 2.03 -2.46 12.87; Ni -2.02 2.50 12.87; Ni 2.03 2.50 12.87; Al -6.07 0.06 12.82; Al 6.08 0.06 12.82"}, "run_times": ["relaxations with the learned potential PET-MAD, which propose the guest's sites, 3 runs (128 to 176 atoms): 33 to 148 s each on 16 vCPUs (AMD EPYC, Intel Xeon).", "r²SCAN relaxation, 9 runs (128 to 176 atoms): 86 to 403 s each on 8 vCPUs (AMD EPYC, Intel Xeon).", "r²SCAN single point, with a search for lower electronic states, in the DFT code, 7 runs (128 to 176 atoms): 30 to 86 s each on one H200.", "PBEsol stresses of the perfect crystal, for its lattice, in the DFT code (2 atoms): 5 s on 16 vCPUs (AMD EPYC).", "PBEsol single point, with a search for lower electronic states, in the DFT code, 3 runs (128 to 176 atoms): 17 to 35 s each on one H200.", "PBEsol single point, with a search for lower electronic states, in the DFT code, 3 runs (128 to 176 atoms): 56 to 456 s each on 16 vCPUs (AMD EPYC).", "RPBE stresses of the perfect crystal, for its lattice, in the DFT code (2 atoms): 7 s on 16 vCPUs (AMD EPYC).", "RPBE single point, with a search for lower electronic states, in the DFT code, 3 runs (128 to 176 atoms): 24 to 37 s each on one H200.", "RPBE single point, with a search for lower electronic states, in the DFT code, 3 runs (128 to 176 atoms): 88 to 394 s each on 16 vCPUs (AMD EPYC).", "r²SCAN single point, with a search for lower electronic states, in the DFT code, 2 runs (176 atoms): 58 to 61 s each on one H100.", "r²SCAN relaxation, 2 runs (176 atoms): 13 to 15 s each on one H200.", "r²SCAN relaxation (176 atoms): 15 s on one H100."]}